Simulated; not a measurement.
{"formula": "SrCaCuAu", "space_group": "Amm2", "property": "Bader charges", "method": {"name": "r²SCAN, with Bader's analysis of the density", "program": "our DFT code", "known_error": "In our tests on over 100 crystals, our DFT code's and VASP's mean charges of an element differed by 0.01 e in the median, and by about 0.3 e at most, in perchlorates, where our DFT code's match a calculation with all the electrons."}, "notes": ["A Bader charge is not an oxidation state: in a salt it's usually smaller, and in an alloy it also counts how the atoms share the space.", "Our own script averages the atoms' charges, and gives any maximum of the density on a bond between two like atoms of a non-metal or metalloid to those atoms.", "Electrons between the atoms, as in an electride, count as an atom's unless the density has a maximum there.", "The values leave out spin–orbit coupling."], "structure": {"cell": {"a": 4.474, "b": 4.292, "c": 11.114}, "sites": [["Sr", "2a", 0, 0, 0], ["Ca", "2b", 0.5, 0, 0.2832], ["Cu", "2a", 0, 0, 0.7103], ["Au", "2b", 0.5, 0, 0.5835]], "relaxed_in": "r²SCAN", "starting_structure": "a calculated one from the Alexandria database"}, "values": {"mean_charges_e": {"Sr": 1.31, "Ca": 1.34, "Cu": -1.01, "Au": -1.63}, "mean_basin_volumes_Å3": {"Sr": 21.1, "Ca": 16.8, "Cu": 30.6, "Au": 38.2}}, "ground_state": {"method": "r²SCAN", "program": "our DFT code", "energy_above_hull_meV_per_atom": 40, "magnetic_order": "none"}, "run_times": {"this_property": ["Our DFT code, r²SCAN single point with Bader charges (4 atoms, 1,944 k-points): 53 s on 4 vCPUs (AMD EPYC)."]}}